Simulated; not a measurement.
{"formula": "Ba2Nb6O15(TeO3)2", "space_group": "C2/m", "property": "electronic permittivity and Born charges", "method": {"name": "HSE06 perturbation theory, with the ions held, on the structure from r²SCAN", "program": "dft", "known_error": "In our tests of HSE06 on 19 crystals without moments, the electronic permittivity was typically 2% from the measured one, and at worst 35% too low."}, "notes": ["The indices and the reflectance, at normal incidence, hold well below the gap and above the vibrations, and the polarisability is by Clausius and Mossotti's relation. A single permittivity is a mean over directions, and the single index and the reflectance follow from the mean electronic permittivity. The principal indices are listed lowest first, and the birefringence is their spread.", "Tensors have x along a and y in the plane of a and b, and a Born tensor is that of the atom at its site's listed position, with a row for each direction of the field. An element's sites are numbered in the structure's order.", "The values leave out spin–orbit coupling.", "The remaining notes are on the crystal's structure and ground state.", "The gap in r²SCAN is typically 20 to 30% too narrow, by our tests."], "caution": "Some of these results are doubtful; see the notes after them.", "values": {"electronic_permittivity": 4.45, "refractive_index": 2.11, "principal_refractive_indices": [2.036, 2.14, 2.153], "birefringence": 0.116, "reflectance_below_the_gap": 0.127, "electronic_polarisability_Å3_per_formula_unit": 58.5, "electronic_permittivity_tensor": [[4.58, 0, 0.03], [0, 4.63, 0], [0.03, 0, 4.15]], "born_charges_e": [{"site": "Ba", "mean": 2.82, "tensor": [[2.68, 0, -0.23], [0, 2.96, 0], [-0.17, 0, 2.82]]}, {"site": "Nb1", "mean": 8.96, "tensor": [[9.27, 0, -0.33], [0, 9.36, 0], [-0.16, 0, 8.25]]}, {"site": "Nb2", "mean": 7.18, "tensor": [[8.04, 0, 0.02], [0, 8.0, 0], [-0.41, 0, 5.5]]}, {"site": "Nb3", "mean": 7.27, "tensor": [[7.29, 0, 0.3], [0, 6.56, 0], [0.75, 0, 7.96]]}, {"site": "Te", "mean": 3.34, "tensor": [[3.52, 0, 0.51], [0, 4.18, 0], [0.4, 0, 2.31]]}, {"site": "O1", "mean": -3.51, "tensor": [[-6.95, 0, 2.79], [0, -1.26, 0], [2.52, 0, -2.33]]}, {"site": "O2", "mean": -2.77, "tensor": [[-1.57, 0, -0.44], [0, -2.39, 0], [-0.58, 0, -4.35]]}, {"site": "O3", "mean": -3.16, "tensor": [[-6.09, 0, 0.72], [0, -1.9, 0], [0.47, 0, -1.5]]}, {"site": "O4", "mean": -2.07, "tensor": [[-3.01, 0, -0.72], [0, -1.54, 0], [-0.31, 0, -1.65]]}, {"site": "O5", "mean": -2.99, "tensor": [[-5.89, 0, 2.15], [0, -1.02, 0], [2.15, 0, -2.04]]}, {"site": "O6", "mean": -3.26, "tensor": [[-1.88, 1.06, -0.88], [1.06, -4.54, 2.67], [-0.92, 2.43, -3.35]]}, {"site": "O7", "mean": -3.05, "tensor": [[-1.73, -1.03, -0.98], [-1.03, -4.53, -2.5], [-0.8, -1.97, -2.9]]}, {"site": "O8", "mean": -2.11, "tensor": [[-1.76, 0.61, 0.18], [0.72, -2.73, 0.17], [0.03, 0.53, -1.83]]}]}, "structure": {"cell": {"a": 16.757, "b": 5.705, "c": 9.645, "beta": 96.78}, "sites": [["Ba", "4i", 0.1393, 0, 0.5285], ["Nb", "4i", 0.0982, 0, 0.9155], ["Nb", "4i", 0.3234, 0, 0.8308], ["Nb", "4i", 0.4808, 0, 0.3369], ["Te", "4i", 0.2746, 0, 0.2493], ["O", "2a", 0, 0, 0], ["O", "4h", 0, 0.2788, 0.5], ["O", "4i", 0.2095, 0, 0.8496], ["O", "4i", 0.358, 0, 0.3975], ["O", "4i", 0.4183, 0, 0.7209], ["O", "8j", 0.0659, 0.2408, 0.7788], ["O", "8j", 0.145, 0.2489, 0.0535], ["O", "8j", 0.2183, 0.2407, 0.331]], "relaxed_in": "r²SCAN", "starting_structure": "a measured one from the Crystallography Open Database"}, "ground_state": {"method": "r²SCAN", "program": "dft", "energy_above_hull_meV_per_atom": 0, "magnetic_order": "none"}, "notes_on_the_results": {"notes": ["The structure's stability wasn't tested in HSE06. In r²SCAN a vibration at Γ is imaginary, at 28i cm⁻¹."]}, "run_times": {"this_property": ["HSE06 single point (31 atoms, 12 k-points): 34 s on 16 vCPUs (AMD EPYC).", "HSE06 DFPT permittivity and Born charges with their ground state (31 atoms, 12 k-points): 11 min on 32 vCPUs (AMD EPYC).", "Together these used 6.2 vCPU-hours."]}}